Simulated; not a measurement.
{"formula": "Y5ScRh6", "space_group": "Cmmm", "property": "optical response and colour of a metal", "method": {"name": "r²SCAN", "program": "dft", "known_error": "In our tests on 21 metals, its reflectance near 633 nm missed the measured one by 4 percentage points in the median, but by 19 to 28 in copper, TiN and AuAl₂, and in an earlier test by 38 in VN."}, "notes": ["The spectrum is that of independent particles, without local fields or spin–orbit coupling. The free electrons' damping isn't calculated, but taken as 0.1 eV. The transitions between bands are smeared by 0.1 eV, and their lifetimes, which would smooth peaks and dips, are left out.", "A reflectance is a flat surface's at normal incidence, and the colour is that of its mirror reflection in daylight. They and ε are means over polarisations. The film is free-standing and has that mean ε, and the sunlight is AM1.5G. The sphere is far smaller than the wavelength, and a value for a range is a mean over photon energy. The dip is the lowest clear local minimum from 390 to 750 nm, and its place is only rough.", "The lowest plasmon is taken as the first energy at which ε₁ rises through zero with an ε₂ under 2, or under 5 if that zero is sharp. The strongest peak of energy loss can lie far higher. Over 8 eV ε₁ often grazes zero, so the plasmon can be many eV wide, and another zero could have counted. Its energy hasn't been tested against measurement."], "values": {"unscreened_plasma_energy_of_free_electrons_eV": 4.53, "least_unscreened_plasma_energy_over_polarisations_eV": 4.37, "polarisation_of_plasmon_and_onset": "none, as they are those of the mean ε", "lowest_plasmon_eV": 11.37, "interband_onset_eV": null, "reflectance_percent": {"450 nm": 30, "550 nm": 44, "633 nm": 54, "650 nm": 57}, "permittivity_at_633_nm": {"ε1": -4.6, "ε2": 9.1}, "dip_in_reflectance": {"wavelength_nm": 460, "reflectance_percent": 30}, "interband_ε2": {"0.5 eV": 78, "0.75 eV": 42, "1 eV": 33, "1.25 eV": 19, "1.5 eV": 14, "2 eV": 8.7, "3 eV": 8.5, "5 eV": 8.7}, "plasmonic_quality_−ε1/ε2_at_633_nm": 0.51, "colour_CIELAB": {"L*": 72, "a*": 5, "b*": 16, "C*": 17}, "sunlight_absorbed_by_an_opaque_piece_percent": 40, "daylight_through_a_10_nm_film_percent": 46, "width_of_hyperbolic_range_eV": 0.0, "absorption_of_a_small_sphere_in_water_um2_per_um3": {"400 to 700 nm": 23, "700 to 1350 nm": 6.1}, "mean_interband_ε2_from_800_to_2500_nm": 33}, "structure": {"cell": {"a": 4.786, "b": 14.352, "c": 6.768}, "sites": [["Y", "2a", 0, 0, 0], ["Y", "4i", 0, 0.3335, 0], ["Y", "4j", 0, 0.3352, 0.5], ["Sc", "2d", 0, 0, 0.5], ["Rh", "4l", 0, 0.5, 0.2591], ["Rh", "8n", 0, 0.163, 0.2549]], "relaxed_in": "r²SCAN", "starting_structure": "a calculated one from the Alexandria database"}, "ground_state": {"method": "r²SCAN", "program": "dft", "energy_above_hull_meV_per_atom": 19, "magnetic_order": "none"}, "notes_on_the_results": {"notes": ["The free electrons' plasma energy is 4.53 eV (4.6 along a, 4.6 along b and 4.4 along c). The mean ε₁ first rises through zero at 2.43 eV, but with an ε₂ of 6.8 that is too damped to count as a plasmon. The lowest zero that is sharp, or has little loss, is the plasmon at 11.37 eV.", "Up to 8 eV, the mean ε₂ of the transitions between bands has a local peak of 13 at 4.3 eV. It is already over 1 at 0.3 eV, the lowest energy that is looked at, so no onset is given. A clear window, in which it stays under 1 just above the plasmon, is looked for only where the plasmon lies under 5 eV.", "Between 0.5 and 5 eV, a small sphere of it in water absorbs with its most prominent peak at 2.39 eV, where its cross-section for each volume is 31 μm² per μm³ and ε is −0.59 + 6.9i. By 5 eV that cross-section has risen further, to 60. The sphere's plasmon needs ε₁ near −3.5 and a small ε₂.", "From 5.21 eV to 5.40 eV, ε₁ is negative for one polarisation and positive for another, and that is the widest of several such stretches. But to count as hyperbolic it has to be larger in size than ε₂ in both, and no such range is 0.05 eV wide. Within that stretch it comes nearest at 5.28 eV, where ε is −0.93 + 8.4i along a, 0.37 + 8.6i along b and −1.1 + 9.1i along c."]}, "run_times": {"this_property": ["r²SCAN single point with independent-particle optics (12 atoms, 270 k-points, 135-point k-mesh for the optics, 214 bands, k·p interpolation between the k-points): 3.0 min on 4 vCPUs (AMD EPYC)."]}}